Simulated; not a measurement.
{"formula": "YScAg", "space_group": "I4mm", "property": "orbital make-up of the electronic states", "method": {"name": "r²SCAN, with Löwdin's projections of the states", "program": "our DFT code", "known_error": "In our tests on 61 crystals, our DFT code and VASP agreed within 0.05 eV on a centre and 1 point on a share nine times in ten, but another choice of orbitals often changes a share by 10 to 60% of itself, and typically moves a centre by 0.1 eV, or by 0.3 for an early metal's d and 0.7 for a metal's p."}, "notes": ["Our DFT code projects the states on free atoms' orbitals, made orthogonal by Löwdin's method, and our own script averages over energy, so counts and shares are approximate.", "A shell's centre is the mean energy of the middle 80% of its filled states, over all its element's atoms, and its marks are the means around their 10% and 90% points. Its count includes its share of the bonds, so a formally empty shell has one too.", "Energies are from the Fermi level, and states are counted down to −12 eV, or −17 for Y 4d and Sc 3d. A shell may have gaps between its marks, so its centre is a mean and needn't be a level. Weight in a distant band can pull a mark far out, and the centre too.", "Densities of states are of both spins, and are converged to about 5%, except beside narrow peaks and in dips. Those at the Fermi level are averaged over about 0.1 eV, so beside a steep edge they take in its tail.", "The rest of the states lies in shells that aren't named, such as most elements' outer s, or in no orbital, as between the atoms. Most metals' empty p shells aren't projected on, so their neighbours' counts and shares take in part of that weight.", "The d shells of Y and Sc are wide enough to take in part of the neighbours' states, so their weight in the filled states and at the Fermi level can be too high.", "The remaining notes are on the crystal's structure and ground state.", "r²SCAN can give a metal moments that are too large, or that the real one lacks, and can choose the wrong order."], "caution": "The crystal's structure or ground state is in some doubt; see the notes after the results.", "structure": {"cell": {"a": 3.524, "c": 11.716}, "sites": [["Y", "2a", 0, 0, 0], ["Sc", "2a", 0, 0, 0.3], ["Ag", "2a", 0, 0, 0.6689]], "relaxed_in": "r²SCAN", "starting_structure": "a calculated one from the Alexandria database"}, "values": {"filled_shells": {"Y 4d": {"electrons_per_atom": 2.2, "centre_eV": -1.27, "lower_mark_eV": -4.0, "upper_mark_eV": -0.2}, "Sc 3d": {"electrons_per_atom": 1.8, "centre_eV": -1.11, "lower_mark_eV": -4.0, "upper_mark_eV": -0.2}, "Ag 4d": {"electrons_per_atom": 9.7, "centre_eV": -5.2, "lower_mark_eV": -5.5, "upper_mark_eV": -4.8}}, "states_at_the_fermi_level_per_eV_per_atom": 0.72, "mean_states_per_eV_per_atom_in_ranges_from_the_fermi_level": {"−1.5 to 0 eV": 0.81, "−0.3 to 0 eV": 1.01, "0 to 0.3 eV": 0.69, "0 to 1.5 eV": 1.03}, "shares_at_the_fermi_level_percent": {"Sc 3d": 40, "Y 4d": 38, "Ag 4d": 3, "the rest": 19}, "states_at_the_fermi_level_per_eV_per_atom_of_its_element": {"Y 4d": 0.81, "Sc 3d": 0.87, "Ag 4d": 0.062}}, "ground_state": {"method": "r²SCAN", "program": "our DFT code", "energy_above_hull_meV_per_atom": 58, "magnetic_order": "ferromagnetic", "kind_of_order_is_decided_in_this_method": false}, "notes_on_the_results": {"notes": ["Within 1.5 eV of the Fermi level the density of states, per eV and atom and averaged over about 0.1 eV, is highest (1.40) at the upper end of that range. Within 1.5 eV of the Fermi level it is lowest (0.53) at the lower end of that range.", "The remaining notes are on the crystal's structure and ground state.", "The magnetic order is undecided, since the lowest states are too close to rank with confidence."]}, "run_times": {"this_property": ["Our DFT code, r²SCAN single point with density of states (3 atoms, 11×11×11 k-mesh, 19×19×19 k-mesh for the density of states, spin-polarised): 39 s on 16 vCPUs (Intel Xeon)."]}}